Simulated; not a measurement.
{"title": "A matched pair for the selective deposition of Ru: RuCp₂, with no inhibitor, on H-terminated Si(110) and on SiO₂", "precursor": "RuCp₂ [bis(cyclopentadienyl)ruthenium]", "co-reactant": "H₂ [hydrogen]", "series": ["Selective deposition: RuCp₂ [bis(cyclopentadienyl)ruthenium], with no inhibitor, on two surfaces. The first is each member in turn, and the second is amorphous SiO₂ with 4.1 OH per nm²", "Selective deposition: each precursor, with no inhibitor, on two surfaces. The first is Si(110), with one H on each top Si atom, and the second is amorphous SiO₂ with 4.1 OH per nm²"], "method": "Plane-wave PAW DFT, on periodic slabs. Learned potentials quenched any glass and proposed the poses and paths, and r²SCAN+rVV10 refined the lowest, so it gives the structures, bond lengths and charges. The other functionals' energies are single points on those structures, with hybrids only where the slab has a gap. A lower pose or path may exist, and only a few sorts of first reaction were searched.", "known_errors": "Such calculations failed our test of whether they predict a measured selectivity. A kinetic rule, which we fixed beforehand, turned their energies into a call of growth on one surface, on the other, or with no selectivity. It was right for 22 of 50 published cases (44%), where always saying “no selectivity” is right for 25. Of the 25 selective cases it got 6 and had 3 backwards, and it called 9 of the other 25 selective. Where all the functionals agreed it was right for 19 of 38. On 24 further cases it got 11, as does that same guess. This tests the slabs, the energies and that rule together, and says nothing of any one energy's accuracy. The simpler comparisons of rates that are given here weren't tested themselves, and neither they nor the methods' agreement should be read as a forecast of whether or where a film grows. Each surface is one small, ideal patch, which is taken to stay as it is. A rate is that of the most reactive site that was found, however scarce, so a face with few such sites can seem as reactive as one with many. Steps, grain boundaries, dirt, later reactions, the precursor's decomposition in the gas and the growth of nuclei are left out, so a ratio of first steps' rates isn't a film's selectivity. This method's transition states missed our check against measurements: r²SCAN+rVV10 put 18 of 19, mostly of small molecules on silicon and metals, lower against the gas than experiments do, and was off by 0.38 eV on average (76% of their mean size, or 3.7 decades in a rate at 250 °C), and rev-vdW-DF2 by 0.30 eV (59%). A second check judged r²SCAN+rVV10's mean errors by pass marks that we fixed beforehand. Its measurements are mostly of small molecules, and its desorptions mostly of weakly bound ones, near 200 K. The 55 free-energy barriers to desorption from metals were 22% off, mostly too high, which passes, but is no better than guessing one value for all (rev-vdW-DF2 was 30% off, mostly too low, and misses). Without Au and Ag r²SCAN+rVV10's error is 32%, which would miss. The 31 on bare oxides and graphite were 18% off, which passes (rev-vdW-DF2 was 29% off, and misses). The 20 prefactors of desorption were 1.5 decades off, mostly too high, which only just passes, but is no better than guessing one value for all. The 16 free-energy barriers to a first reaction on metals were 26% off, mostly too low, which misses (rev-vdW-DF2 was 26% off, mostly too low, and misses). The 14 free-energy barriers to a layer's decomposition on metals were 51% off, mostly too high, which misses, and is no better than guessing one value for all (rev-vdW-DF2 was 50% off, and misses). The worst was four times too high, in a perfect layer that left its fragments no free site, and 3 more layers gave no value. The 10 chances that a precursor reacts at a collision were 4.2 decades off, too high in 8, which misses, and is no better than guessing one value for all (rev-vdW-DF2 was 4.0 decades off, too high in 8, and misses). About half of those references are our estimates from the dose that saturates a face, whereas the calculation is for its best site. The 12 chances that H₂ or CH₄ reacts at a collision with a metal were 1.6 decades off, too high in 12, which passes (rev-vdW-DF2 was 1.0 decades off, too high in 10, and passes). The 43 full layers' densities were 27% off, which misses. On metals the outcome was right for 42 of 43 molecules that react on heating, and 18 of 27 that leave whole, which misses. Another 5 of its slowest cases hadn't ended. No rate was checked for a precursor of Mo, Ru or Hf, on a native oxide, or for any precursor on a layer. The SiO₂ slab isn't in its lowest form. The values here count from the slab as it was prepared, unless they say otherwise.", "definitions": "Energies are electronic ones, in eV, with no zero-point term. A binding energy, a top and a reaction energy count from the surface and the molecule apart, and are negative where they lie lower. A reaction's top is its highest saddle, or what stands in for one, and its products may lie higher still. Its barrier is that top above the whole molecule's bound state, as it's given. No barrier was searched between that state and the gas or a path's start, so the desorption barrier is taken as the binding's size. A reaction's values are those of the site where its path was followed, and its product may lie lower at another. A table of the fastest reaction's rates takes each method's own fastest at each temperature. A star marks what is bound to the surface, and ·H a molecule or ligand that has taken up a hydrogen.", "rates": {"about": "Rates are by transition-state theory, from each named method's energies on r²SCAN+rVV10's structures, with a value for each temperature. The spread is the range of the methods' logarithms. rev-vdW-DF2 and optB88-vdW are close kin, so their agreement shows little. Gases are ideal, with their translation, rigid rotation, symmetry number and spin. Calculated vibrations are r²SCAN+rVV10's harmonic ones, of the whole molecule and of the surface's light atoms that it engages. A small imaginary one counts as real, and any under 50 cm⁻¹ is raised to that. Estimated vibrations come from a rule of ours, which turns a gas's rigid motions into soft vibrations and is fitted to calculated ones, so their prefactors are only typical ones. On 919 calculated states, most of them outside that fit, it misses the free energy's thermal part by 12% on average (about 13-fold in a rate at 280 °C), and by far more with bulky ligands, so it's shifted to match a like calculated state where there is one. Every site is taken to cover 0.2 nm², to match the calculated one, to ignore its neighbours and to trap each molecule that strikes it while it's empty. Desorption follows from that by detailed balance. “At once” marks a constant over kT/h, about 10¹³ s⁻¹, where this theory fails and no spread is given. A reaction's rate is how fast an unreacted site is converted for good, if that were its only reaction. A product can fall back until its by-product leaves, or until a further step uses it up, which is assumed to take a second. Only the time that a site spends unreacted is counted, so a rate can exceed that step's. The rate includes the wait for a molecule, so it can't exceed the collisions, and methods that all reach that limit may still differ on the barrier. Tunnelling, other conformers and a weakly bound molecule's free gliding are left out, so the spread isn't the whole error. These are single steps on an ideal face, and not rates of growth.", "celsius": [150, 250, 350], "pressures_Pa": {"precursor": 10, "co-reactant": 100}}, "surfaces": {"H-terminated Si(110)": {"is": "Si(110), with one H on each top Si atom", "slab's_band_edges_from_the_vacuum_eV": {"r²SCAN+rVV10": {"highest_filled": -5.3, "lowest_empty": -3.23}, "HSE06-D3(BJ)": {"highest_filled": -5.52, "lowest_empty": -3.02}}}, "SiO₂": {"is": "amorphous SiO₂ with 4.1 OH per nm²", "note": "This is one patch of 1.5 nm² of one glass, whose sites differ from each other and from other patches'. It has strained small rings, and hollows about 5 Å deep.", "slab's_band_edges_from_the_vacuum_eV": {"r²SCAN+rVV10": {"highest_filled": -8.15, "lowest_empty": -1.93}, "HSE06-D3(BJ)": {"highest_filled": -9.09, "lowest_empty": -1.75}}}}, "precursor_on_the_clean_surfaces": {"H-terminated Si(110)": {"cell": "1.25 nm², 84 atoms before the gas, 2×2 k-points and 510 eV", "whole_molecule": {"shortest_distances_Å": {"its H to the face's Si": 3.2}, "binding_energy_eV": {"r²SCAN+rVV10": -0.42, "rev-vdW-DF2": -0.41, "optB88-vdW": -0.55, "HSE06-D3(BJ)": -0.53, "ωB97M-V": -0.51, "spread": "0.14 eV (33%)"}, "vibrations": "calculated", "desorption": {"log10_prefactor_per_second_at_250_C": 16.1, "log10_rate_constant_per_second": {"r²SCAN+rVV10": [12.3, 13.0, "at once"], "rev-vdW-DF2": [12.5, "at once", "at once"], "optB88-vdW": [10.8, 11.8, 12.5], "HSE06-D3(BJ)": [11.1, 12.0, 12.7], "ωB97M-V": [11.2, 12.2, 12.8], "spread": [1.7, null, null]}}}, "fastest_reaction_by_r²SCAN+rVV10_at_250_C": {"equation": "Si–H* + RuCp₂ → Si–Ru(C₅H₅)* + CpH", "sort": "exchange of its C₅H₅ with the face's Si–H", "lengths_at_its_top_Å": {"Si–H, parting": 1.56, "H–C, forming": 3.47, "Ru–Si, forming": 3.56}, "barrier_eV": {"r²SCAN+rVV10": 2.37, "rev-vdW-DF2": 2.28, "optB88-vdW": 2.23, "HSE06-D3(BJ)": 2.52, "spread": "0.29 eV (12%)"}, "top_eV": {"r²SCAN+rVV10": 1.95, "rev-vdW-DF2": 1.87, "optB88-vdW": 1.68, "HSE06-D3(BJ)": 1.99, "spread": "0.31 eV (16%)"}, "reaction_energy_with_the_by_product_in_the_gas_eV": {"r²SCAN+rVV10": 1.06, "rev-vdW-DF2": 0.93, "optB88-vdW": 0.92, "HSE06-D3(BJ)": 1.04, "spread": "0.14 eV (13%)"}, "desorption_barrier_of_the_by_product_eV": "The products lie under 0.1 eV higher apart than where the path ended, which may be a strained state.", "vibrations": "calculated", "log10_prefactor_per_second_at_250_C": 13.2}, "log10_rate_of_the_fastest_reaction_per_site_per_second": {"r²SCAN+rVV10": [-22.5, -18.0, -14.9], "rev-vdW-DF2": [-21.6, -17.3, -14.3], "optB88-vdW": [-19.3, -15.4, -12.8], "HSE06-D3(BJ)": [-23.0, -18.4, -15.3], "spread": [3.7, 3.0, 2.5]}, "other_reactions": [{"equation": "RuCp₂ → Ru(C₅H₅)* + C₅H₅*, opening one of the face's Si–Si bonds", "doubts": ["Some of these results are doubtful; see the notes after them."], "r²SCAN+rVV10": {"top_eV": 2.94, "reaction_energy_eV": 0.86}, "notes_on_the_results": {"doubts": ["Its top is a constrained structure, and no saddle."]}}]}}, "co_reactant_on_what_the_precursor_leaves_at_250_C": {"SiO₂": {"the_fragment": "It's the product of O–H* + RuCp₂ → O–Ru(C₅H₅)* + CpH. The fragment is taken as given. An atom that is called the face's may be the fragment's.", "cell": "1.45 nm², 111 atoms before the gas, 1×1 k-points and 540 eV", "whole_molecule": {"shortest_distances_Å": {"its H to the face's Ru": 1.76}, "its_most_stretched_bond": "H–H, by 13%", "bader_charge_of_the_bound_molecule_e": -0.02, "binding_energy_eV": {"r²SCAN+rVV10": -0.39, "rev-vdW-DF2": -0.32, "optB88-vdW": -0.32, "HSE06-D3(BJ)": -0.38, "ωB97M-V": -0.4, "spread": "0.08 eV (21%)"}, "vibrations": "calculated", "desorption": {"log10_prefactor_per_second_at_250_C": 15.2, "log10_rate_constant_per_second": {"r²SCAN+rVV10": [11.8, 12.4, 12.9], "rev-vdW-DF2": [12.6, "at once", "at once"], "optB88-vdW": [12.6, "at once", "at once"], "HSE06-D3(BJ)": [11.9, 12.5, 13.0], "ωB97M-V": [11.7, 12.3, 12.8], "spread": [0.9, null, null]}}}, "fastest_reaction_by_r²SCAN+rVV10_at_250_C": {"equation": "Ru(C₅H₅)* + H₂ → RuH* + CpH", "doubts": ["Some of these results are doubtful; see the notes after them."], "sort": "transfer of its hydrogen to the fragment's C₅H₅", "lengths_at_its_top_Å": {"H–H, parting": 3.1, "H–C, forming": 1.1, "Ru–H, forming": 1.58}, "barrier_eV": {"r²SCAN+rVV10": 1.33, "rev-vdW-DF2": 1.29, "optB88-vdW": 1.24, "HSE06-D3(BJ)": 1.42, "ωB97M-V": 1.52, "spread": "0.28 eV (21%)"}, "top_eV": {"r²SCAN+rVV10": 0.94, "rev-vdW-DF2": 0.97, "optB88-vdW": 0.92, "HSE06-D3(BJ)": 1.04, "ωB97M-V": 1.13, "spread": "0.21 eV (22%)"}, "reaction_energy_with_the_by_product_in_the_gas_eV": {"r²SCAN+rVV10": 4.0, "rev-vdW-DF2": 4.14, "optB88-vdW": 4.1, "HSE06-D3(BJ)": 3.87, "ωB97M-V": 3.74, "spread": "0.40 eV (10%)"}, "the_same_with_the_product_settled_to_a_lower_form_which_the_rates_do_not_use_eV": {"r²SCAN+rVV10": 2.6, "rev-vdW-DF2": 2.95, "optB88-vdW": 2.92, "HSE06-D3(BJ)": 2.49, "ωB97M-V": 2.49, "spread": "0.46 eV (18%)"}, "desorption_barrier_of_the_by_product_eV": {"r²SCAN+rVV10": 4.0, "rev-vdW-DF2": 4.05, "optB88-vdW": 4.04, "HSE06-D3(BJ)": 3.75, "ωB97M-V": 3.51, "spread": "0.54 eV (14%)"}, "vibrations": "calculated", "log10_prefactor_per_second_at_250_C": 12.4, "notes_on_the_results": {"doubts": ["By r²SCAN+rVV10 at 250 °C its product mostly falls back, so its rate rests on the assumed further step, and would be higher if that is quicker.", "Another proposed path, which might be lower, came to nothing in DFT."]}}, "log10_rate_of_the_fastest_reaction_per_site_per_second": {"r²SCAN+rVV10": [-12.3, -11.9, -11.7], "rev-vdW-DF2": [-13.2, -12.7, -12.3], "optB88-vdW": [-12.9, -12.4, -12.1], "HSE06-D3(BJ)": [-13.6, -12.9, -12.5], "ωB97M-V": [-15.0, -14.1, -13.5], "spread": [2.7, 2.2, 1.8]}, "other_reactions": [{"equation": "Ru(C₅H₅)* + H₂ → RuH(C₅H₅)* + H*, with that H on an atom that held the fragment", "r²SCAN+rVV10": {"top_eV": 0.51, "reaction_energy_eV": 0.4}, "notes_on_the_results": {"doubts": ["At 250 °C its product mostly falls back."]}}]}}, "comparison": {"about": "These are calculated steps on ideal slabs, and no forecast of whether or where a film grows, even where the methods agree. A rule that we built on such steps called 22 of 50 published cases of selective deposition rightly (44%), where always saying “no selectivity” gets 25. What follows comes from the same states as the rates above. The precursor's uptake is how often an empty site gains it for at least a second. Where the bound molecule stays that long, every collision is assumed to count, less any that a calculated saddle before that state turns back. Otherwise it's the collisions times the chance of its likeliest reaction that leaves its central atom there. It has a range where a product can fall back or carry that atom off, or where the whole molecule, if it ignored its neighbours, would fill most sites but leaves within a second, as the further step that uses that state up takes a second or no time. Where r²SCAN+rVV10 has a by-product leave within that second, its calculated exit is the further step, and gives no range.", "log10_of_the_precursor's_uptake_on_H-terminated Si(110)_over_that_on_SiO₂": {"r²SCAN+rVV10": ["-14.4 to -9.5", -7.6, -6.9], "rev-vdW-DF2": ["-12.8 to -8.5", -6.9, -6.3], "optB88-vdW": ["-15.2 to -10.4", -8.0, -7.3], "HSE06-D3(BJ)": ["-12.6 to -9.0", -7.9, -7.1], "spread": [2.6, 1.1, 1.0]}, "at_250_C": "By r²SCAN+rVV10, on H-terminated Si(110) the precursor is taken up by reacting (Si–H* + RuCp₂ → Si–Ru(C₅H₅)* + CpH), at under 10^-10 s⁻¹. On SiO₂ the precursor is taken up by reacting (O–H* + RuCp₂ → O–Ru(C₅H₅)* + CpH), at under 10^-10 s⁻¹. Its calculated uptake is at least tenfold faster on SiO₂ by all 4 methods. It's under 10^-4 s⁻¹ on both by all 4 methods."}, "run_times": {"about": "Measured hours of all the calculations that this pair draws on, most of which other records share. A card is a GPU.", "programs": ["dft", "dft", "PET-MAD-S 1.6.0", "dft-python", "simple-dftd3 1.7"], "r²SCAN+rVV10": {"core_hours": 458.73}, "rev-vdW-DF2": {"core_hours": 10.33}, "optB88-vdW": {"core_hours": 11.98}, "HSE06-D3(BJ)": {"core_hours": 50.21, "card_hours": 0.06}, "ωB97M-V": {"core_hours": 183.68, "card_hours": 0.16}, "searches, and other runs": {"core_hours": 190.83, "card_hours": 0.2}}}